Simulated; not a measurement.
{"film": "amorphous In–Ga–Zn oxide (In:Ga:Zn = 4:1:1)", "defect": "an oxygen vacancy", "method": "Plane-wave PAW DFT in VASP 6.6.1, with the potentials In_d, Ga_d_GW, Zn, O and H, at 450 eV, in a periodic amorphous cell of about 72 metal atoms, made self-consistent at the one k-point (¼, ¼, ¼). Each run begins with a rough one in PBEsol, which in a charged cell gives a BRMIX warning, as it starts from neutral atoms. Every run is a single point at a structure that r²SCAN relaxed in our DFT code, in a cell that a learned potential had quenched. A defect's structure is a minimum from a search about one site. It needn't be the lowest there, nor its charge the stable one. The cell has one defect for about 100 O, and a uniform background cancels any charge. Its O are matched to the perfect film's by the least movement, which also names any vacant site, and a distance from the defect is from the nearest of that site and its H. r²SCAN and LAK are meta-GGAs, and HSE06 is a screened hybrid. A shift is a core electron's binding energy, as XPS sees it, less its element's mean in the perfect cell. An initial-state shift has no hole, and is that of the depth of r²SCAN's 1s level, for the metals too. A shift with the hole comes from the cost in total energy of taking an electron from one atom's O 1s, In 3d, Ga 2p or Zn 2p shell and out of the cell, while the valence electrons relax, without spin, and the atoms and the other core electrons are held. That cost less the 1s level's depth is set against its mean over eight O, or two atoms of that metal, drawn at random from the perfect cell, and the difference is added to the initial-state shift. A defect's cell is aligned with the perfect one on the levels of the half of the atoms that lie furthest from the defect. The atoms described are any hydroxyl's O, the nearest metal to any H on metal and, where electrons are trapped, the nearby metal or pair of metals whose spheres gain most s electrons in r²SCAN. Beside an H, those must also match the metals that hold the electrons in our DFT code. If that leaves no O or no metal, the most changed one is added, which is that within 4 Å whose 1s level the defect moves most, up or down. In, Ga and Zn count as bonded to O within 2.65, 2.35 and 2.5 Å, and to H within 2.45, 2.2 and 2.25, and H to O within 1.3.", "film's_making": "The film is modelled by 7 cubic, periodic and stoichiometric cells of 174 atoms, with no surface and no hydrogen of their own. A learned potential cooled each from a melt, at 10 K/ps from 1,900 to 700 K, at no pressure. 1 more of this film's cells was dropped for beginning to crystallise. r²SCAN relaxed the cells to zero pressure, though a cube keeps a shear stress of about 1 GPa, and aged them: it put a vacancy (neutral, and +2) or a proton at each O, or a hydride beside each metal atom, relaxed, undid that and relaxed again, and kept any form that was over 0.04 eV lower with no O–O or metal–metal bond. A wider search can still find lower ones. A sputtered or ALD film isn't made so, and its structure may differ.", "known_errors": "An initial-state shift can have the wrong sign beside a defect: in our first 450 or so defects, r²SCAN's hole added 0.4 to 1.0 eV at a hydroxyl, and took 0.3 to 1.0 eV from a metal with trapped electrons, 0.2 ± 0.1 from a hydride's metal and 0.1 ± 0.2 from an O beside a vacancy. Beside a charged defect that was alone, with no free carriers, the shifts would be roughly 0.2 eV higher for each positive charge and lower for each negative one, which can be 100% of them, and that isn't added. The few drawn atoms leave the zero of the shifts with a hole unsure by about 0.04 eV, or 8% of a shift of 0.5 eV. In five defects' cells, a cutoff of 600 eV or four k-points moved r²SCAN's shifts by at most 0.01 eV, or 2% of their mean size. Between gases, such shifts were within about 5% of those of PySCF with all electrons, though each metal had only two or three gases. No larger cell was tried, and no second code has repeated a film.", "lab_check": "Against hydroxyls' measured O 1s shifts in eight crystalline hydroxides and oxyhydroxides, r²SCAN's were 14% (0.16 eV) off on average, mostly too small, which passes our bar of 25%. LAK's and HSE06's were 12% off. In amorphous InGaZnO₄, ZnGa₂O₄ and ZnAl₂O₄, seven separations of O 1s from a metal's line, less the same in that metal's own oxide, were 92% (0.23 eV) off in r²SCAN, which misses that bar, though the sources themselves scatter by 0.1 to 0.3 eV. The shifts of metal–metal bonds in GaSe and InSe had the right sign and were 33% too small, but are too few for a test. No shift at a vacancy or a hydride was checked.", "series": "XPS shifts: oxygen vacancies in amorphous In–Ga–Zn oxide (In:Ga:Zn = 4:1:1)", "cell": {"name": "cell 4, site 160", "atoms_with_no_defect": "In48 Ga12 Zn12 O102", "side_Å": 13.05, "film's_density_g/cm³": 6.37}, "charge": "0", "metals_about_the_vacant_site_in_the_perfect_film": "In3Ga", "atoms_within_4_Å_of_the_defect_or_described_below,_by_their_numbers_in_this_cell,_xyz_in_Å": "the vacant site: 0.00 0.00 0.00; Ga 57: -0.47 -0.52 1.31; In 6: -0.06 -0.94 -1.53; In 41: -1.44 1.68 -0.50; O 152: -2.02 0.54 1.27; O 114: 2.63 0.14 -0.04; O 135: 0.58 0.41 2.63; O 101: 0.32 2.73 0.42; O 161: -0.82 1.04 -2.45; In 26: 1.94 1.57 1.33; O 90: -0.51 -2.28 1.77; O 150: 1.79 -1.18 -2.50; O 140: -0.50 -3.09 -1.25; O 109: -3.16 0.29 -1.22; O 123: 2.00 -3.06 0.09; In 34: 3.17 -1.77 -1.00", "about_this_form": ["In r²SCAN this form's highest filled level lies 0.3 to 0.7 eV under the conduction edge. "], "atoms": [{"line": "O 1s of atom 140", "is": "the most changed O within 4 Å", "neighbours_(and_how_many_O_each_metal_has)": "Ga at 1.82 Å (4 O), Zn at 1.85 Å (4 O), In at 2.22 Å (4 O)", "from_the_defect_Å": 3.37, "in_the_perfect_film": "Ga at 1.84 Å (4 O), Zn at 1.87 Å (4 O), In at 2.15 Å (5 O)", "moved_from_there_Å": 0.13, "initial-state_shift_in_r²SCAN_eV": 0.05, "of_which_the_change_from_the_perfect_film_eV": -0.25, "shift_with_the_hole_eV": {"r²SCAN": 0.15, "LAK": 0.16, "HSE06": 0.12}}, {"line": "In 3d of atom 6", "is": "a metal with a share of the trapped electrons", "neighbours": "O at 2.10, 2.22, 2.28 and 2.31 Å; nearest metal Ga at 2.90 Å", "from_the_defect_Å": 1.8, "in_the_perfect_film": "O at 2.05, 2.08, 2.15, 2.17 and 2.19 Å; nearest metal In at 3.20 Å", "moved_from_there_Å": 0.31, "s_electrons_gained_in_r²SCAN": 0.12, "initial-state_shift_in_r²SCAN_eV": 0.53, "of_which_the_change_from_the_perfect_film_eV": 0.27, "shift_with_the_hole_eV": {"r²SCAN": -0.05, "LAK": -0.05, "HSE06": -0.11}}, {"line": "Ga 2p of atom 57", "is": "a metal with a share of the trapped electrons", "neighbours": "O at 1.81, 1.87 and 1.93 Å; nearest metal In at 2.90 Å", "from_the_defect_Å": 1.49, "in_the_perfect_film": "O at 1.80, 1.84, 1.86 and 1.90 Å; nearest metal In at 3.08 Å", "moved_from_there_Å": 0.39, "s_electrons_gained_in_r²SCAN": 0.05, "initial-state_shift_in_r²SCAN_eV": 0.32, "of_which_the_change_from_the_perfect_film_eV": 0.38, "shift_with_the_hole_eV": {"r²SCAN": -0.24, "LAK": -0.31, "HSE06": -0.22}}], "other_atoms_within_4_Å": {"columns": "the atom (and its neighbours), its distance from the defect in Å, its initial-state shift in r²SCAN, and the change in that from the perfect film, in eV", "rows": ["In 41 (5 O, was 6 O) 2.27 0.75 0.17", "O 152 (In2Ga) 2.44 0.34 0.16", "O 114 (In3) 2.63 -0.75 0.14", "O 135 (In3Ga) 2.73 0.50 -0.10", "O 101 (In3Ga) 2.78 0.44 0.04", "O 161 (In2GaZn) 2.79 0.18 0.01", "In 26 (5 O, was 6 O) 2.83 0.24 -0.09", "O 90 (In2Ga) 2.93 -0.13 -0.09", "O 150 (In4) 3.29 0.03 -0.01", "O 109 (In2Zn2) 3.40 0.04 -0.01", "O 123 (In2Ga) 3.66 -0.16 -0.01", "In 34 (6 O) 3.77 -0.29 0.14"]}, "initial-state_shifts_in_r²SCAN_of_the_cell's_101_O": {"mean_change_from_the_perfect_film_of_the_10_within_4_Å_eV": -0.01, "greatest_eV": {"here": 0.63, "at_the_same_sites_in_the_perfect_film": 0.64}, "number_over_+0.8_eV": {"here": 0, "at_the_same_sites_in_the_perfect_film": 0}}, "mean_seconds_for_one_hole_on_16_vCPUs,_with_the_last_two_starting_from_r²SCAN's_orbitals": {"the start in PBEsol": 204, "r²SCAN": 385, "LAK": 500, "HSE06": 2436}, "run_times": ["r²SCAN ground state, with core levels and field gradients, in VASP, 2 runs (173 to 174 atoms): 635 to 749 s each on 16 vCPUs (AMD EPYC).", "single points with a core hole in r²SCAN, then LAK, then HSE06, in VASP, 3 runs (173 atoms): 2,996 to 3,985 s each on 16 vCPUs (AMD EPYC).", "LAK ground state, with core levels and field gradients, in VASP (173 atoms): 1,085 s on 16 vCPUs (Intel Xeon).", "HSE06 ground state, with core levels and field gradients, in VASP (173 atoms): 3,272 s on 16 vCPUs (Intel Xeon)."]}